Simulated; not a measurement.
{"formula": "Fr2PbI2Cl2", "space_group": "I4/mmm", "property": "refractive index and optical absorption", "method": {"name": "r²SCAN+rVV10 by independent particles, moved to HSE06's gap, without excitons, local fields, phonons or spin–orbit coupling", "program": "dft", "known_error": "In our tests on 54 crystals with direct gaps over 1.2 eV, it missed the refractive index measured below the gap by 3% on average, while Abbe numbers were about a quarter too high, and absorption near the edge was often only half the measured."}, "notes": ["If p, d or f levels of Pb and I form a band edge, spin–orbit coupling mixes them, which can shrink the spread between polarisations.", "The onsets share the error of HSE06's gap. In our tests on ten halides of Tl or Pb, HSE06 without spin–orbit coupling missed the measured gap by 0.3 eV on average, either way.", "If this is a halide perovskite, its gap with the coupling is far too narrow: in our tests by 0.5 eV with germanium, and in static cubic cells by 1.1 to 2.1 with tin and 1.5 with lead.", "Coordinates of k are in the reciprocal axes of the conventional cell.", "The remaining notes are on the crystal's structure and ground state.", "Nearly all the compounds of Fr from which the hull is built are copies of like elements' compounds, so a missing competing phase is likelier than usual.", "Without spin–orbit coupling, the gap in r²SCAN+rVV10 of a halide of Tl or Pb is typically about 10% too narrow.", "With spin–orbit coupling a gap in r²SCAN+rVV10 is usually too narrow, so it needn't be nearer the real one than the gap without."], "caution": "Some of these results are doubtful; see the notes after them.", "structure": {"cell": {"a": 5.673, "c": 19.113}, "sites": [["Fr", "4e", 0, 0, 0.3707], ["Pb", "2a", 0, 0, 0], ["I", "4e", 0, 0, 0.1677], ["Cl", "4c", 0, 0.5, 0]], "relaxed_in": "r²SCAN+rVV10", "starting_structure": "a guess, made by putting other elements into another crystal's structure, with its cell estimated from like compounds, by learned potentials and a fit to DFT's volumes"}, "values": {"refractive_index_at_long_wavelengths": 1.94, "electronic_permittivity": 3.77, "refractive_index_at_589_nm": 2.03, "refractive_index_at_589_nm_by_polarisation": {"across c": 1.98, "along c": 2.12}, "birefringence_at_long_wavelengths": 0.115, "birefringence_at_589_nm": 0.139, "abbe_number": 14, "onset_of_direct_absorption_at_1_per_μm_eV": 3.14, "onset_above_band_gap_eV": 0.01, "onset_of_direct_absorption_at_10_per_μm_eV": 4.12, "direct_absorption_at_589_nm_per_μm": 0, "efficiency_of_an_ideal_solar_cell_0.5_μm_thick_by_direct_absorption_percent": 3.1}, "ground_state": {"method": "r²SCAN+rVV10", "program": "dft", "energy_above_hull_meV_per_atom": 0, "magnetic_order": "none"}, "notes_on_the_results": {"notes": ["Every transition is moved up by 0.38 eV, which makes the least direct gap 3.13 eV, as in HSE06. That is also its band gap.", "The transition across r²SCAN+rVV10's least direct gap, at the zone-boundary point k = (0.5, 0.5, 0), is allowed: its Kane energy 2|p|²/m is 2.11 eV, as a mean over polarisations (3.2 across c and 0.00 along c). Another strong transition lies only 0.13 eV higher, and isn't counted.", "Some polarisation reaches 1 per μm at 3.13 eV, and at 3.86 eV all of them do, a spread of 0.73 eV. By axis, it is first reached at 3.13 eV across c and 3.86 eV along c.", "Up to 10 eV, the mean ε₂, smoothed by 0.1 eV, has peaks of 6.7 at 5.0 eV and 4.2 at 7.2 eV.", "Sunlight (AM1.5G) offers 1.3 mA/cm² above the band gap of 3.13 eV, of which a film 500 nm thick on a mirror, with no reflection at its front, absorbs 1.2. With only the radiative loss of a perfect absorber with that gap, a film's efficiency would be 3.1%.", "Spin–orbit coupling, which is left out, narrows the least direct gap by 0.92 eV, and may move the onsets by as much. The Abbe number would be lower, with the edge so near to blue light. A solar cell's efficiency could be far from this one."]}, "run_times": {"this_property": ["HSE06 single point with band energies (7 atoms, 32 k-points, bands at 2 k-points): 15 s on 16 vCPUs (Intel Xeon).", "r²SCAN+rVV10 single point with independent-particle optics, 2 runs (7 atoms, 75 k-points): 50 s (1 k-point for the optics, 20 empty bands) and 3.8 min (51 empty bands, k·p interpolation between the k-points) on 4 vCPUs (Intel Xeon).", "Together these used 23 vCPU-minutes."]}}